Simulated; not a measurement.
{"formula": "SrCuSF", "space_group": "P4/nmm", "property": "lattice thermal conductivity", "of": {"temperature_K": 300}, "method": {"name": "the phonons' Boltzmann equation with three-phonon, four-phonon and isotope scattering, and wave-like tunnelling between branches, on forces from r²SCAN", "program": "The DFT code, phono3py 4.13 and FourPhonon 1.3, with our own scripts for the force constants", "known_error": "In our tests near 300 K, some in PBEsol, crystals that were too anharmonic for this method or had imaginary modes came out at 0.3 to 4 times the measured value."}, "notes": ["The crystal is taken as perfectly ordered, and any mixing of its elements on one kind of site, as in a solid solution, would usually lower the conductivity, and greatly if their masses differ widely.", "Wavevectors q are in the reciprocal axes of the conventional cell.", "The remaining notes are on the crystal's structure and ground state.", "r²SCAN puts Cu's and Ag's filled d levels too high, so such a compound's gap is typically 0.6 to 1.1 eV too narrow, and can close."], "caution": "Some of these results are doubtful; see the notes after them.", "values": {"conductivity_W_per_m_K": null}, "structure": {"origin_choice": 2, "cell": {"a": 3.935, "c": 8.664}, "sites": [["Sr", "2c", 0.25, 0.25, 0.3308], ["Cu", "2a", 0.75, 0.25, 0], ["S", "2c", 0.25, 0.25, 0.8396], ["F", "2b", 0.75, 0.25, 0.5]], "relaxed_in": "r²SCAN", "starting_structure": "a calculated one from the Materials Project"}, "ground_state": {"method": "r²SCAN", "program": "dft", "energy_above_hull_meV_per_atom": 0, "magnetic_order": "none"}, "notes_on_the_results": {"notes": ["The conductivity isn't settled, since at 300 K the calculated widths of its phonons are on average 15.0% of their frequencies, counting none as over 100%, and we trust this perturbation theory only up to 8%. Without four-phonon scattering, whose calculated rates are unsure once they are so high, the mean width would be 5.4%. The fitted force constants give no imaginary phonon.", "The solution itself came to 1.60 W/(m K), as a mean over directions. That and the figures below may be far off, and count as no values. In our tests, crystals that were too anharmonic mostly came out at 0.4 to 0.9 times their measured conductivities, but CuI at 4 times. The force constants were fitted to the forces in 90 randomly displaced supercells, with Born charges found by perturbation theory with r²SCAN.", "By direction, the solution came to 1.96 W/(m K) in the plane of a and b, and 0.88 along c.", "The heat capacity is 2.29 MJ/(m³ K). In displacements as large as classical thermal motion's, the cubic forces are 24% of the harmonic ones. The strongest bonds set that figure, which says little of a loosely held atom. Over all the modes, most of which carry little heat, the phonons' widths are on average 15.0% of their frequencies, and would be 5.4% without four-phonon scattering. Four-phonon collisions make 24% of the scattering of those that carry the heat.", "Half of the heat is carried by phonons below 101 cm⁻¹, and nine tenths below 294, in a spectrum that reaches 400. Half is carried by free paths of over 3.6 nm, in modes that hold 3.2% of the heat capacity. Half is carried by phonons that are faster than 2.2 km/s, and half by those that live longer than 2.3 ps. These medians follow whichever modes still carry the heat, so more scattering can raise them. Those figures are of the mean over directions. In the worst one, half of the heat is carried by modes that hold 0.10% of the heat capacity, and the carriers' velocities have a median component that way of 2.3 km/s, and their lifetimes a median of 8.3 ps. In the best, those are 3.2%, 1.7 km/s and 1.9 ps.", "By frequency, in steps of 50 cm⁻¹ from zero, the shares of the heat are 41, 9, 22, 5, 6, 8 and 8%, with 1% above 350. By branch, counted from the lowest at each wavevector, the first 6 carry 14, 16, 15, 0, 0 and 0%, and the other 18 together 54%.", "These are the 8 modes with the largest shares of the heat on this mesh of 1,183 wavevectors, each with its number of equivalent wavevectors, its frequency, speed and lifetime, and their joint share: branch 3 at q = (0, 0, 1/7), ×2, 25 cm⁻¹, 4.5 km/s, 36 ps, 4.3%; branch 3 at q = (1/13, 0, 0), ×4, 34 cm⁻¹, 4.9 km/s, 11 ps, 4.1%; branch 2 at q = (1/13, 0, 1/7), ×8, 22 cm⁻¹, 2.5 km/s, 26 ps, 3.9%; branch 3 at q = (1/13, 0, 1/7), ×8, 43 cm⁻¹, 4.6 km/s, 6.0 ps, 3.0%; branch 2 at q = (1/13, 0, 0), ×4, 19 cm⁻¹, 2.9 km/s, 16 ps, 2.0%; branch 1 at q = (1/13, 1/13, 1/7), ×8, 26 cm⁻¹, 2.5 km/s, 14 ps, 1.9%; branch 1 at q = (1/13, 0, 1/7), ×8, 21 cm⁻¹, 2.4 km/s, 12 ps, 1.7%; branch 3 at q = (1/13, 1/13, 0), ×4, 42 cm⁻¹, 4.0 km/s, 6.0 ps, 1.2%. The modes nearest Γ also stand for the longer waves that the mesh misses, so their shares, and those of the lowest frequencies, depend on the mesh. The four-phonon rates are sampled at random, so the lifetime and share of a mode that is scattered mostly that way can be far off.", "It would be 49% higher without four-phonon scattering, the same with one isotope of each element, and 2% lower by relaxation times, which treat every collision as resisting the flow. The rise without four-phonon scattering is more than those collisions' share suggests, partly since it rests on modes with little other scattering, which are sampled coarsely. Tunnelling between modes gives 15% of it, or 0.24 W/(m K), which is left out of the shares of the heat above. Our own correction for the longest sound waves, which phono3py's mesh samples poorly, gives 9% of the conductivity. In grains of 100 nm, whose walls scatter every phonon, it is 1.41 W/(m K), or 88% as much. Of the heat in those grains, tunnelling aside, half is carried below 109 cm⁻¹ and nine tenths below 303, and the lowest three branches carry 37%. With the bulk crystal's tunnelling, the conductivity within such a grain is 1.78 W/(m K) along a, 1.78 along b and 0.67 along c. Tunnelling isn't calculated again for the mean values without four-phonon scattering, with one isotope of each element and in grains, but is held at 0.24 W/(m K).", "By the fitted force constants, the lowest optical mode at Γ is 69 cm⁻¹, moving the atoms mostly perpendicular to c, with 63% of its kinetic energy on Cu and 30% on Sr; and the lowest mode of the waves that double the cell, at Z, is 47 cm⁻¹, moving the atoms mostly perpendicular to c, with 84% of its kinetic energy on Cu and 12% on S.", "At 300 K its phonons are strongly damped. Heat then also shifts their frequencies, which is left out, and can change the value by a third or more.", "A separate calculation of its harmonic spectrum, by frozen waves, found no imaginary mode at its own wavevectors."]}, "run_times": {"this_property": ["Drawing of randomly displaced supercells: 1 s on 4 vCPUs (AMD EPYC).", "r²SCAN single point, 94 runs: from 12 s (24 atoms, 8 k-points) to 34 s (40 atoms, 10 k-points) on 4 vCPUs (AMD EPYC), summing to 35 min.", "r²SCAN DFPT permittivity and Born charges with their ground state (8 atoms, 100 k-points, further k-points of its own for the field's response): 38 s on 4 vCPUs (AMD EPYC).", "phono3py and FourPhonon, phonon Boltzmann transport with three-phonon scattering and randomly sampled four-phonon processes, after a fit of force constants to given forces (8 atoms, 1,183 three-phonon q-points): 2.0 min on 16 vCPUs (AMD EPYC).", "Together these used 2.9 vCPU-hours."]}}